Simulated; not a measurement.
{"formula": "Bi5Ga3Cl12", "space_group": "R-3c", "property": "surface energy and band edges", "of": {"face": "(0 0 0 1)", "termination": "Bi, with 3 Cl at 0.56 Å beneath it as cut"}, "method": {"name": "r²SCAN+rVV10 on a slab, with HSE06 for the band edges that are marked so", "program": "dft", "known_error": "In our tests on ten faces, ionisation energies were on average 0.4 eV off in HSE06 and 0.8 in r²SCAN, and up to 1.1 and 1.7 too low (MgO), and seven faces' affinities 0.3 and 0.4 eV off on average, and up to 0.9 and 1.2; the surface energy is untested."}, "notes": ["The cut breaks 5.0 Bi–Cl (3.34 Å) bonds per nm², for the two new faces together.", "The slab is bare and stoichiometric. A learned potential (PET-OMat) chose its cut and starting positions, from which r²SCAN+rVV10 relaxed it, with its middle held. A reconstruction may have been missed.", "The remaining notes are on the crystal's structure and ground state.", "A measured crystal that otherwise matches it is reported with a distortion to a lower symmetry, which the calculated one lacks.", "Without spin–orbit coupling, the gap in r²SCAN+rVV10 of a compound of Pb, Bi or Po can be far wider than the real one, as it is in PbTe and Bi₂Te₃.", "With spin–orbit coupling a gap in r²SCAN+rVV10 is usually too narrow, so it needn't be nearer the real one than the gap without."], "caution": "The crystal's structure or ground state is in some doubt; see the notes after the results.", "structure": {"cell": {"a": 11.753, "c": 29.937}, "sites": [["Bi", "12c", 0, 0, 0.1714], ["Bi", "18e", 0.1606, 0, 0.25], ["Ga", "18e", 0.5256, 0, 0.25], ["Cl", "36f", 0.0046, 0.4226, 0.1902], ["Cl", "36f", 0.0559, 0.2169, 0.4095]], "relaxed_in": "r²SCAN+rVV10", "starting_structure": "a measured one from the Crystallography Open Database", "slab": {"atoms": 120, "thickness_A": 29.9, "surface_cell": {"a": 11.75, "b": 11.75, "gamma": 120.0}}}, "values": {"surface_energy_J_per_m2": 0.18, "ionisation_energy_eV": 6.56, "electron_affinity_eV": 4.54, "ionisation_energy_hse06_eV": 6.79, "electron_affinity_hse06_eV": 4.39, "gap_at_face_eV": 2.02, "tensile_surface_stress_averaged_over_directions_N_per_m": 0.3, "outer_atoms_move_out_from_slab_middle_A": {"Bi": -0.21}}, "ground_state": {"method": "r²SCAN+rVV10", "program": "dft", "energy_above_hull_meV_per_atom": 0, "magnetic_order": "none"}, "notes_on_the_results": {"notes": ["The values leave out spin–orbit coupling, which takes the crystal's gap from 2.02 to 1.65 eV, and can move both band edges.", "The remaining notes are on the crystal's structure and ground state.", "The crystal's relaxation began in space group R3c with 40 atoms in the primitive cell, and ended within 0.03 Å of the higher symmetry of space group R-3c.", "The ground state's band edges weren't searched for again with spin–orbit coupling, so its gap with that may be too wide."]}, "run_times": {"this_property": ["The learned potential PET-OMat, first guess at the structure, which DFT may not use (40 atoms): 14 s on 4 vCPUs (AMD EPYC).", "The learned potential PET-OMat, screening and relaxations of candidate slabs, 4 runs: from 1.8 min (at most 128 atoms, 1 face) to 12 min (at most 128 atoms, 12 faces) on 16 vCPUs, summing to 23 min.", "r²SCAN+rVV10 relaxation in a fixed cell, 6 runs (cell with vacuum): from 48 s (80 atoms, 4 k-points, 9 steps) to 5.6 min (120 atoms, 4 k-points, 8 steps) on 16 vCPUs, summing to 15 min.", "r²SCAN+rVV10 single point, 11 runs: from 15 s (40 atoms, 12 k-points) to 2.6 min (120 atoms, 4 k-points, cell with vacuum) on 16 vCPUs, summing to 10 min.", "r²SCAN+rVV10 single point with band energies, 5 runs: from 14 s (40 atoms, 9 k-points, bands at 1 k-point) to 6.7 min (120 atoms, 4 k-points, bands at 12 k-points, cell with vacuum) on 16 vCPUs, summing to 14 min.", "HSE06 single point with band energies (40 atoms, 9 k-points, bands at 2 k-points): 2.5 min on 32 vCPUs (Intel Xeon).", "HSE06 single point, 2 runs (80 atoms, cell with vacuum): 2.5 min (2 k-points) and 5.5 min (4 k-points) on 16 vCPUs.", "Together these used 20 vCPU-hours.", "These runs were for 3 cuts of its faces together."]}}